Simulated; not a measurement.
{"formula": "Sr2FeAsO6", "space_group": "Fm-3m", "property": "electronic permittivity and Born charges", "method": {"name": "HSE06 perturbation theory, with the ions held, on the structure from r²SCAN+U (U = 2.5 eV on Fe), in its magnetic order and averaged over that order's domains", "program": "dft", "known_error": "In our tests of HSE06 on 15 magnetic insulators, beside four in which it gave no value or didn't finish, the electronic permittivity was typically 6% from the measured one, and no crystal's mean error was much over 10%, except in two compounds of Eu, whose values were 20 and 51% too high."}, "notes": ["The indices and the reflectance, at normal incidence, hold well below the gap and above the vibrations, and the polarisability is by Clausius and Mossotti's relation.", "Tensors have x along a and y in the plane of a and b, and a Born tensor is that of the atom at its site's listed position, with a row for each direction of the field.", "The structure's stability wasn't tested in HSE06.", "The remaining notes are on the crystal's structure and ground state.", "In our tests on oxides, the gap in r²SCAN with a U missed measured ones by 0.5 eV on average, and was about as often too wide as too narrow.", "r²SCAN+U can choose the wrong magnetic order, or give one to a crystal that really has none."], "values": {"electronic_permittivity": 4.53, "refractive_index": 2.13, "principal_refractive_indices": [2.127, 2.127, 2.127], "birefringence": 0.0, "reflectance_below_the_gap": 0.13, "electronic_polarisability_Å3_per_formula_unit": 14.7, "electronic_permittivity_tensor": [[4.53, 0, 0], [0, 4.53, 0], [0, 0, 4.53]], "born_charges_e": [{"site": "Sr", "mean": 2.55}, {"site": "Fe", "mean": 4.46}, {"site": "As", "mean": 5.71}, {"site": "O", "mean": -2.55, "tensor": [[-3.86, 0, 0], [0, -1.89, 0], [0, 0, -1.89]]}]}, "structure": {"cell": {"a": 7.697}, "sites": [["Sr", "8c", 0.25, 0.25, 0.25], ["Fe", "4a", 0, 0, 0], ["As", "4b", 0.5, 0.5, 0.5], ["O", "24e", 0.2608, 0, 0]], "relaxed_in": "r²SCAN+U (U = 2.5 eV on Fe)", "starting_structure": "a calculated one from the Alexandria database"}, "ground_state": {"method": "r²SCAN+U", "program": "dft", "energy_above_hull_meV_per_atom": 72, "magnetic_order": "antiferromagnetic"}, "notes_on_the_results": {"notes": ["The remaining notes are on the crystal's structure and ground state.", "The crystal's relaxation began in space group I4/m with 10 atoms in the primitive cell, and ended within 0.03 Å of the higher symmetry of space group Fm-3m."]}, "run_times": {"this_property": ["HSE06 single point (20 atoms, 36 k-points, spin-polarised): 46 s on 16 vCPUs (Intel Xeon).", "HSE06 DFPT permittivity and Born charges with their ground state (20 atoms, 36 k-points, further k-points of its own for the field's response, spin-polarised): 5.9 min on 32 vCPUs (Intel Xeon).", "Together these used 3.4 vCPU-hours."]}}